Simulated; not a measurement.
{"formula": "Ti2NiSi2", "space_group": "C2/m", "property": "Bader charges", "method": {"name": "r²SCAN, with Bader's analysis of the density", "program": "our DFT code", "known_error": "In our tests on over 100 crystals, our DFT code's and VASP's mean charges of an element differed by 0.01 e in the median, and by about 0.3 e at most, in perchlorates, where our DFT code's match a calculation with all the electrons."}, "notes": ["Sites are numbered by element in the order of the structure's list, and are given only where an element's atoms differ by 0.05 e or more.", "A Bader charge is not an oxidation state: in a salt it's usually smaller, and in an alloy it also counts how the atoms share the space.", "Our own script averages the atoms' charges, and gives any maximum of the density on a bond between two like atoms of a non-metal or metalloid to those atoms.", "Electrons between the atoms, as in an electride, count as an atom's unless the density has a maximum there."], "structure": {"cell": {"a": 9.421, "b": 3.725, "c": 8.92, "beta": 117.95}, "sites": [["Ti", "4i", 0.0064, 0, 0.1774], ["Ti", "4i", 0.1868, 0, 0.5995], ["Ni", "4i", 0.2834, 0, 0.1396], ["Si", "4i", 0.3586, 0, 0.9285], ["Si", "4i", 0.4759, 0, 0.6187]], "relaxed_in": "r²SCAN", "starting_structure": "a calculated one from the Alexandria database"}, "values": {"mean_charges_e": {"Ti": 1.34, "Ni": -0.95, "Si": -0.87}, "charges_of_unlike_sites_e": {"Ti1": 1.38, "Ti2": 1.31, "Si1": -0.46, "Si2": -1.28}, "mean_basin_volumes_Å3": {"Ti": 10.6, "Ni": 14.0, "Si": 17.0}}, "ground_state": {"method": "r²SCAN", "program": "our DFT code", "energy_above_hull_meV_per_atom": 32, "magnetic_order": "none"}, "run_times": {"this_property": ["Our DFT code, r²SCAN single point with Bader charges (10 atoms, 800 k-points): 19 s on 16 vCPUs (AMD EPYC)."]}}